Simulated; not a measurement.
{"formula": "KAgSO4", "space_group": "P31c", "property": "orbital make-up of the electronic states", "method": {"name": "r²SCAN, with Löwdin's projections of the states", "program": "our DFT code", "known_error": "In our tests on 61 crystals, our DFT code and VASP agreed within 0.05 eV on a centre and 1 point on a share nine times in ten, but another choice of orbitals often changes a share by 10 to 60% of itself, and typically moves a centre by 0.1 eV, or by 0.3 for an early metal's d and 0.7 for a metal's p."}, "notes": ["Our DFT code projects the states on free atoms' orbitals, made orthogonal by Löwdin's method, and our own script averages over energy, so counts and shares are approximate.", "A shell's centre is the mean energy of the middle 80% of its filled states, over all its element's atoms, and its marks are the means around their 10% and 90% points. Its count includes its share of the bonds, so a formally empty shell has one too.", "What a shell has below the lowest energy that is counted, as in the 2s bands of N, O and F, is left out, so its count can be short.", "Energies are from the valence-band top, and states are counted down to −12 eV, or −17 for K 3p. A shell may have gaps between its marks, so its centre is a mean and needn't be a level. Weight in a distant band can pull a mark far out, and the centre too.", "The shares of the highest filled and the lowest empty state are means over any states that are degenerate with them. Those within 0.3 eV can differ, since a flatter band nearby can outweigh that state.", "The remaining notes are on the crystal's structure and ground state.", "r²SCAN puts Cu's and Ag's filled d levels too high, so such a compound's gap is typically 0.8 to 1.5 eV too narrow, and can close."], "caution": "Some of these results are doubtful; see the notes after them.", "structure": {"cell": {"a": 5.429, "c": 8.871}, "sites": [["K", "2a", 0, 0, 0], ["Ag", "2b", "1/3", "2/3", 0.2355], ["S", "2b", "1/3", "2/3", 0.7977], ["O", "2b", "1/3", "2/3", 0.9639], ["O", "6c", 0.115, 0.3812, 0.7414]], "relaxed_in": "r²SCAN", "starting_structure": "a calculated one, made by putting other elements into a structure from the Materials Project or the Crystallography Open Database and relaxing it with the learned potential PET-OMat"}, "values": {"filled_shells": {"K 3p": {"electrons_per_atom": 6.0, "centre_eV": -12.03, "lower_mark_eV": -12.1, "upper_mark_eV": -11.9}, "Ag 4d": {"electrons_per_atom": 9.9, "centre_eV": -1.23, "lower_mark_eV": -3.0, "upper_mark_eV": -0.4}, "S 3p": {"electrons_per_atom": 1.2, "centre_eV": -6.77, "lower_mark_eV": -7.0, "upper_mark_eV": -4.6}, "O 2p": {"electrons_per_atom": 4.9, "centre_eV": -3.51, "lower_mark_eV": -7.2, "upper_mark_eV": -0.7}}, "shares_within_0.3_eV_of_the_valence_band_top_percent": {"Ag 4d": 53, "O 2p": 45, "the rest": 2}, "shares_within_0.3_eV_of_the_conduction_band_bottom_percent": {"O 2p": 5, "Ag 4d": 1, "the rest": 94}, "shares_of_the_highest_filled_state_percent": {"Ag 4d": 53, "O 2p": 45, "the rest": 2}, "shares_of_the_lowest_empty_state_percent": {"O 2p": 3, "Ag 4d": 1, "the rest": 95}}, "ground_state": {"method": "r²SCAN", "program": "our DFT code", "energy_above_hull_meV_per_atom": 29, "magnetic_order": "none"}, "notes_on_the_results": {"notes": ["The highest energy at which K 3p holds most of the states is −11.92 eV, and the next band begins 2.15 eV above that.", "The rest of the states lies in shells that aren't named, such as most elements' outer s, or in no orbital, as between the atoms. At the conduction-band bottom it is so large that the named shells are a poor description. Most metals' empty p shells aren't projected on, so their neighbours' counts and shares take in part of that weight."]}, "run_times": {"this_property": ["Our DFT code, r²SCAN single point with density of states (14 atoms, 108 k-points, 1,008-point k-mesh for the density of states): 12 s on 16 vCPUs (AMD EPYC)."]}}